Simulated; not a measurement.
{"property": "core-level binding energies and their shifts (XPS)", "surface": "fluorinated anatase TiO₂(101), with 5.2 terminal F and 5.2 bridging F per nm²", "species": "Hacac (acetylacetone (enol)), adsorbed whole. 2 of its O are each bonded to 1 Ti of the surface. It donates 1 hydrogen bond. Within the slab 1 Ti–O bond opened.", "structure_from": "r²SCAN+rVV10 in our DFT code relaxed it, after a search with a learned potential. It's the lowest structure found in which the adsorbate stays whole, and its reactions, which may lead lower, weren't searched for. In that functional it lies at -0.79 eV from the clean slab and the free adsorbate.", "series": ["Core levels after adsorption of Hacac on fluorinated crystalline oxides, changing the oxide"], "slab": "The slab was cut from the bulk crystal, with 4 corrugated layers, of which the lowest is held. Some of the top layer's O were each exchanged for two F, at places that were sought with the learned potential PET-MAD and ranked in r²SCAN+rVV10. Its back has the same ending, which is held too. Here its cell has 24 F, 48 Ti, 86 O, 5 C and 8 H in all, on 1.16 nm², which makes 0.86 of the added species per nm².", "definition": "A binding energy is the energy that takes one electron out of that atom's core shell, with the other electrons relaxed and the nuclei held, as in the main line of an X-ray photoelectron spectrum (XPS). It counts from the clean face's vacuum level, with the substrate's own lines held where they are on the clean face, as spectra are aligned in practice. A measured spectrum counts from the sample's Fermi level, and so lies several eV lower, so it's the distances between the lines here, the substrate's included, that compare with one. A shift is this line less the other, so that a positive one is a higher binding energy. Its initial-state part is the change in the depth of the shell's Kohn–Sham level without a hole, and its final-state part is the rest, which is negative where the hole is better screened. Satellites, multiplets and vibrations are left out.", "method": "Plane-wave PAW DFT in VASP 6.6.1, in r²SCAN, HSE06 and PBEsol, all on that one structure, with a cutoff of 450 eV, real-space projectors, Gaussian smearing of 0.05 eV, the Γ point, and the Coulomb kernel cut off across the vacuum. The PAW files are F, Ti_sv, O, C and H. Each energy is the difference of two self-consistent total energies, with and without the hole (ΔSCF). The hole is spherical and has no spin, and the rest of the core is frozen. The runs have no spin. The electron leaves the slab. Our own classical correction turns the thin slab, with a hole in every cell, into a thick solid with one hole. It treats the hole as a charge in a layered dielectric (after Komsa and Pasquarello, Phys. Rev. Lett. 110, 095505, 2013), whose permittivity is the slab's own answer to a field in r²SCAN. With a hole the bands' fillings are held, with few or no empty bands, so VASP's warnings of too few bands and of their order are expected. The energy is minimised until a step gains under 3 meV, or for at most 16 steps (twice, if those still gain over 30), in PBEsol from the ground state's orbitals, and then in each other functional from the last one's. That aims at the state which grows out of the ground state, though where the hole pulls an empty level down, electrons can drift into it. Charges are Bader's, from critic2, and count the hole's own. They're only a rough guide to a shift, since a hole makes its atom's basin swell, and the border between two atoms of one element moves easily. So a species' gain of Bader electrons overstates what the hole draws from the slab, most of all where its atom is bonded to the surface. A bond here is a distance within about 0.4 Å of the sum of two covalent radii.", "scale": "The calculation gives only differences, so each functional is made to match one measured line of each element, which no shift depends on: O 1s at 539.9 eV in H2O gas (as given by Ozaki et al., 2016); C 1s at 290.84 eV in CH4 gas (as given by Wang and Chong, 2025); Ti 2p3/2 at 453.8 eV from the Fermi level in titanium (as given by the X-Ray Data Booklet), with HSE06 made to match r²SCAN on TiCl4 gas instead. ", "known_errors": "Our lab check was on OH, water and small molecules on oxides, half of them on TiO₂. r²SCAN missed 14 measured shifts between two lines of one element in one sample by 0.30 eV on average, or 11% of their mean size (HSE06 by 0.31 eV and PBEsol by 0.29 eV), and by 1.1 at most, and had the right sign in 14 of the 14 of 0.2 eV or more. It missed 4 distances between lines of unlike elements by 0.34 eV on average, or 0.16% (HSE06 by 0.26 eV and PBEsol by 0.53 eV), and by 0.5 at most. That met our own marks. It had no case like this one, with such a species on this sort of substrate, so these values' errors may be larger. A transition metal's own line in a compound is less sure: r²SCAN missed 6 measured shifts of Ti, Cr, Fe and Co between gases by 0.45 eV on average, or 18% (HSE06 by 0.30 eV). The scale of Ti is set in a metallic crystal, and carries over to other materials less well. On such scales r²SCAN's binding energies of gases were off from measurements by -0.1 to +0.1 eV for Sn, -1.2 to -0.3 eV for Ti, -1.1 to -0.3 eV for Cr, +0.3 to +0.4 eV for Fe and +0.2 to +0.9 eV for Co (at most 0.3%), and no other element was tested. A distance between such a line and another element's has that error too, and shifts between like compounds should be surer. On the molecules by which we chose the PAW files, r²SCAN's shifts differed on average from those of all-electron PySCF, whose whole core relaxes, by 0.03 eV for O (2%; 8 molecules; 0.05 eV in the final-state part alone), 0.05 eV for C (1%; 10 molecules; 0.03 eV in the final-state part alone) and 0.09 eV for Ti (3%; 3 molecules; 0.10 eV in the final-state part alone). In tests on a few insulators and semiconductors, a line moved by 0.03 eV on average and 0.16 at most with the holes twice as far apart, at the same coverage (21 holes, in PBEsol); by 0.03 eV on average and 0.10 at most with a thicker slab (9 holes, in PBEsol); by 0.01 eV on average and 0.08 at most with a finer k-mesh (15 holes, in PBEsol); by 0.03 eV on average and 0.13 at most with a cutoff of 600 eV and exact projectors (9 holes, in r²SCAN). Between our thin slabs of one compound, the distance of the substrate's own lines from each other varies by up to about 0.4 eV (0.7 in SrTiO₃). No shift of a surface species from a free molecule was checked against measurements, and such a one also has the error of the face's vacuum level. The lines are for this coverage, and include the field of the species in the other cells. In three PBEsol tests outside metals, a quarter of the coverage moved a line by 0.14 to 0.37 eV, or 14 to 27% of the species' change to the vacuum level. A line also depends on its structure: bonds 0.02 Å shorter moved one molecule's Hf 4f by 0.22 eV.", "substrate": {"about": "Its own lines are of a hole on one atom near the clean slab's middle, which is only 8 Å under its outermost atoms, moved by their initial-state shifts to the mean of that element's atoms there.", "binding_energy_eV": {"Ti 2p3/2": {"r²SCAN": 465.16, "HSE06": 465.6, "PBEsol": 464.58}, "O 1s": {"r²SCAN": 537.34, "HSE06": 537.54, "PBEsol": 537.26}}, "electronic_permittivity_in_the_slab's_middle_in_r²SCAN": 6.1, "change_of_the_vacuum_level_from_the_clean_face's_in_r²SCAN_eV": -1.82}, "lines": [{"line": "O 1s", "atom": "O1", "which_is": "O in Hacac, bonded to C, and to Ti of the surface", "atoms_like_it_with_itself": 1, "bond_lengths_ang": {"C": [1.26], "surface Ti": [2.05]}, "height_over_the_clean_face's_outermost_heavy_atom_ang": 0.5, "binding_energy_eV": {"r²SCAN": 538.57, "HSE06": 538.68, "PBEsol": 538.51}, "shifts": [{"from": "the substrate's own line", "eV": {"r²SCAN": 1.23, "HSE06": 1.14, "PBEsol": 1.25}, "initial-state_part_in_r²SCAN_eV": 0.14, "final-state_part_in_r²SCAN_eV": 1.09}, {"from": "free Hacac's O bonded to C", "eV": {"r²SCAN": 1.36, "HSE06": 1.49, "PBEsol": 1.18}, "initial-state_part_in_r²SCAN_eV": 2.99, "final-state_part_in_r²SCAN_eV": -1.63}], "in_r²SCAN": {"bader_charge_without_and_with_the_hole_e": [-1.15, -0.72], "species'_gain_of_bader_electrons_with_the_hole": 0.22, "correction_for_the_hole's_images_already_included_eV": 3.66}}, {"line": "C 1s", "atom": "C2", "which_is": "C in Hacac, bonded to O and 2 C", "atoms_like_it_with_itself": 2, "bond_lengths_ang": {"O": [1.26], "C": [1.42, 1.49]}, "height_over_the_clean_face's_outermost_heavy_atom_ang": 1.3, "binding_energy_eV": {"r²SCAN": 294.1, "HSE06": 294.45, "PBEsol": 293.9}, "shifts": [{"from": "free Hacac's C bonded to O and 2 C (the mean of 2 such atoms, at 292.87 eV in r²SCAN)", "eV": {"r²SCAN": 1.24, "HSE06": 1.41, "PBEsol": 1.05}, "initial-state_part_in_r²SCAN_eV": 2.6, "final-state_part_in_r²SCAN_eV": -1.36}], "in_r²SCAN": {"bader_charge_without_and_with_the_hole_e": [0.75, -0.27], "species'_gain_of_bader_electrons_with_the_hole": 0.18, "range_of_the_like_atoms'_initial-state_shifts_from_this_one_eV": [0.0, 0.07], "correction_for_the_hole's_images_already_included_eV": 3.76}}, {"line": "O 1s", "atom": "O3", "which_is": "O in Hacac, bonded to H and C, and to Ti of the surface", "atoms_like_it_with_itself": 1, "bond_lengths_ang": {"H": [1.0], "C": [1.33], "surface Ti": [2.35]}, "hydrogen_bonds": ["donated to F, 1.56 Å from the H"], "height_over_the_clean_face's_outermost_heavy_atom_ang": 0.7, "binding_energy_eV": {"r²SCAN": 540.57, "HSE06": 540.66, "PBEsol": 540.42}, "shifts": [{"from": "the substrate's own line", "eV": {"r²SCAN": 3.23, "HSE06": 3.13, "PBEsol": 3.16}, "initial-state_part_in_r²SCAN_eV": 1.46, "final-state_part_in_r²SCAN_eV": 1.77}, {"from": "free Hacac's O bonded to H and C", "eV": {"r²SCAN": 1.88, "HSE06": 2.0, "PBEsol": 1.7}, "initial-state_part_in_r²SCAN_eV": 3.24, "final-state_part_in_r²SCAN_eV": -1.36}], "in_r²SCAN": {"bader_charge_without_and_with_the_hole_e": [-1.25, -0.79], "species'_gain_of_bader_electrons_with_the_hole": 0.16, "correction_for_the_hole's_images_already_included_eV": 3.68}}, {"line": "C 1s", "atom": "C4", "which_is": "C in Hacac, bonded to H and 2 C", "atoms_like_it_with_itself": 1, "bond_lengths_ang": {"H": [1.08], "C": [1.36, 1.42]}, "height_over_the_clean_face's_outermost_heavy_atom_ang": 1.8, "binding_energy_eV": {"r²SCAN": 291.35, "HSE06": 291.47, "PBEsol": 291.29}, "shifts": [{"from": "free Hacac's C bonded to H and 2 C", "eV": {"r²SCAN": 1.21, "HSE06": 1.31, "PBEsol": 1.05}, "initial-state_part_in_r²SCAN_eV": 2.42, "final-state_part_in_r²SCAN_eV": -1.21}], "in_r²SCAN": {"bader_charge_without_and_with_the_hole_e": [0.14, -1.24], "species'_gain_of_bader_electrons_with_the_hole": 0.15, "correction_for_the_hole's_images_already_included_eV": 3.82}}, {"line": "C 1s", "atom": "C5", "which_is": "C in Hacac, bonded to 3 H and C", "atoms_like_it_with_itself": 1, "bond_lengths_ang": {"H": [1.09, 1.09, 1.1], "C": [1.49]}, "height_over_the_clean_face's_outermost_heavy_atom_ang": 1.9, "binding_energy_eV": {"r²SCAN": 291.56, "HSE06": 291.71, "PBEsol": 291.43}, "shifts": [{"from": "free Hacac's C bonded to 3 H and C (the one at 290.88 eV in r²SCAN, 1.50 Å from its heavy neighbour)", "eV": {"r²SCAN": 0.68, "HSE06": 0.77, "PBEsol": 0.55}, "initial-state_part_in_r²SCAN_eV": 1.88, "final-state_part_in_r²SCAN_eV": -1.2}], "in_r²SCAN": {"bader_charge_without_and_with_the_hole_e": [0.0, -1.12], "species'_gain_of_bader_electrons_with_the_hole": 0.14, "correction_for_the_hole's_images_already_included_eV": 3.86}}, {"line": "C 1s", "atom": "C6", "which_is": "C in Hacac, bonded to 3 H and C", "atoms_like_it_with_itself": 1, "bond_lengths_ang": {"H": [1.09, 1.09, 1.09], "C": [1.48]}, "height_over_the_clean_face's_outermost_heavy_atom_ang": 2.0, "binding_energy_eV": {"r²SCAN": 292.14, "HSE06": 292.25, "PBEsol": 291.99}, "shifts": [{"from": "free Hacac's C bonded to 3 H and C (the one at 291.21 eV in r²SCAN, 1.49 Å from its heavy neighbour)", "eV": {"r²SCAN": 0.93, "HSE06": 1.01, "PBEsol": 0.79}, "initial-state_part_in_r²SCAN_eV": 2.04, "final-state_part_in_r²SCAN_eV": -1.11}], "in_r²SCAN": {"bader_charge_without_and_with_the_hole_e": [0.04, -1.12], "species'_gain_of_bader_electrons_with_the_hole": 0.11, "correction_for_the_hole's_images_already_included_eV": 3.9}}, {"line": "Ti 2p3/2", "atom": "Ti7", "which_is": "surface Ti bonded to 2 F and 3 O, and to 2 O of the species", "atoms_like_it_with_itself": 1, "bond_lengths_ang": {"F": [1.75, 2.03], "O": [1.99, 1.99, 2.19], "species O": [2.05, 2.35]}, "height_over_the_clean_face's_outermost_heavy_atom_ang": -1.0, "doubt": "Its energy was slow to settle, probably as electrons drifted into a level that the hole pulls down. So every functional's value may include some or all of that transfer, and a measured line may be split, or lie higher. The functionals differ by over 1 eV, which is far more than usual.", "binding_energy_eV": {"r²SCAN": 465.92, "HSE06": 466.38, "PBEsol": 465.33}, "shifts": [{"from": "the substrate's own line", "eV": {"r²SCAN": 0.76, "HSE06": 0.78, "PBEsol": 0.76}, "initial-state_part_in_r²SCAN_eV": 0.6, "final-state_part_in_r²SCAN_eV": 0.16}], "in_r²SCAN": {"bader_charge_without_and_with_the_hole_e": [2.39, 2.17], "correction_for_the_hole's_images_already_included_eV": 3.45}}, {"line": "O 1s", "atom": "O8", "which_is": "surface O bonded to 2 Ti", "atoms_like_it_with_itself": 1, "bond_lengths_ang": {"Ti": [1.81, 1.85]}, "height_over_the_clean_face's_outermost_heavy_atom_ang": -3.5, "binding_energy_eV": {"r²SCAN": 537.0, "HSE06": 537.17, "PBEsol": 536.95}, "shifts": [{"from": "the substrate's own line", "eV": {"r²SCAN": -0.34, "HSE06": -0.37, "PBEsol": -0.31}, "initial-state_part_in_r²SCAN_eV": -0.31, "final-state_part_in_r²SCAN_eV": -0.03}], "in_r²SCAN": {"bader_charge_without_and_with_the_hole_e": [-1.05, -0.69], "correction_for_the_hole's_images_already_included_eV": 3.15}}], "agreement_of_the_functionals": {"shifts_whose_sign_they_agree_on": 10, "shifts_whose_sign_they_disagree_on": 0, "their_mean_span": "0.20 eV, or 15% of the shifts' mean size"}, "clean_face's_top_atoms'_binding_energies_in_r²SCAN_eV": ["Ti bonded to 2 F and 4 O, 1.7 Å deep: 465.72", "O bonded to 3 Ti, 2.0 Å deep: 537.49", "Ti bonded to 5 O and F, 2.8 Å deep: 465.37", "O bonded to 3 Ti, 2.5 Å deep: 537.62", "O bonded to 3 Ti, 3.4 Å deep: 537.31"], "structure": {"about": "In Å, with z along the outward normal. The atoms with lines are numbered, and the rest of the species and the slab's nearest atoms follow.", "cell_ang": [[11.325, 0.0, 0.0], [0.0, 10.247, 0.0], [0.0, 0.0, 28.0]], "atoms": ["O1 0.00 0.00 0.00", "C2 0.07 0.92 0.85", "O3 2.64 0.01 0.17", "C4 1.28 1.54 1.28", "C5 -1.22 1.40 1.43", "C6 3.79 1.65 1.47", "Ti7 1.17 -0.77 -1.50", "O8 1.16 0.61 -4.00", "C 2.52 1.07 0.96", "H -1.11 1.68 2.48", "H -1.99 0.65 1.30", "H -1.51 2.30 0.88", "H 1.21 2.39 1.93", "H 4.37 2.04 0.63", "H 3.59 2.46 2.17", "H 4.39 0.88 1.96", "H 3.59 -0.30 0.05", "F 4.95 -0.85 -0.46", "F 1.28 -2.13 -0.40", "Ti 1.18 0.87 -5.79", "Ti 1.19 2.32 -3.30", "O -0.64 -0.90 -2.30", "O 2.99 -0.91 -2.28", "F 1.32 1.25 -1.66", "O 1.17 -2.42 -2.93", "F -0.70 4.09 -0.48", "F 4.92 1.38 -1.60", "O 1.19 2.78 -5.11", "F -2.70 -0.99 -0.46", "F 3.11 4.09 -0.51", "Ti 4.96 -0.55 -2.28", "O -0.72 0.53 -6.01", "O 3.08 0.53 -6.01", "F -2.56 1.34 -1.57", "O -0.68 2.74 -2.99", "O 1.18 -0.97 -6.56", "O 3.06 2.78 -3.05", "Ti 2.99 -2.65 -3.21", "Ti -0.66 -2.69 -3.23", "Ti -2.53 -0.57 -2.16", "F 6.84 4.16 -0.50"]}, "run_times": ["the ground state of a slab in VASP, in PBEsol and then r²SCAN and then HSE06, with its answer to a field (171 atoms): 6,683 s on 16 vCPUs (AMD EPYC).", "a core hole of a slab in VASP, in PBEsol and then r²SCAN and then HSE06, 8 runs (171 atoms): 2,615 to 4,017 s each on 16 vCPUs (AMD EPYC, Intel Xeon)."]}